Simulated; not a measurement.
{"formula": "Mn2Pd5Si", "space_group": "Pbam", "property": "electric field gradients and quadrupole couplings", "method": {"name": "r²SCAN", "program": "our DFT code", "known_error": "In our tests on 74 crystals, none a known magnet or with a U, 83 quadrupole couplings lay typically 10% from the measured ones, but small ones can be far off, and in four salts with nearly degenerate d orbitals Fe's Mössbauer splittings were mostly 1.6 to 3 times too large."}, "notes": ["The gradients are for atoms at rest. Vzz is the tensor's principal value of largest size. A coupling is the size of eQVzz/h, for the isotope's tabulated quadrupole moment Q (Stone, IAEA, INDC(NDS)-0833, 2021). A site's number counts its element's sites in the structure's order.", "The gradients are those of the magnetic state, whose order, uneven filling of the orbitals or slight distortion can give a site a gradient or an asymmetry that the structure's symmetry forbids. Where it makes a site's atoms differ, the largest is given. An NQR line leaves out the hyperfine field of that order, which would split it.", "The remaining notes are on the crystal's structure and ground state.", "r²SCAN can give a metal moments that are too large, or that the real one lacks, and can choose the wrong order."], "caution": "Some of these results are doubtful; see the notes after them.", "values": {"sites": {"Mn": {"Vzz_1e21_V_per_m2": 0.86, "asymmetry": 0.45, "Vzz_axis": "at 80° to its shortest bond (to Pd)", "isotope": "55Mn", "quadrupole_coupling_size_MHz": 6.86, "highest_NQR_line_MHz": 1.98}, "Pd1": {"Vzz_1e21_V_per_m2": -4.08, "asymmetry": 0.94, "isotope": "105Pd", "quadrupole_coupling_size_MHz": 65.2, "highest_NQR_line_MHz": 17.4}, "Pd2": {"Vzz_1e21_V_per_m2": -0.6, "asymmetry": 0.47, "isotope": "105Pd", "quadrupole_coupling_size_MHz": 9.64, "highest_NQR_line_MHz": 2.78}, "Pd3": {"Vzz_1e21_V_per_m2": -4.15, "asymmetry": 0.21, "isotope": "105Pd", "quadrupole_coupling_size_MHz": 66.2, "highest_NQR_line_MHz": 19.7}, "Si": {"Vzz_1e21_V_per_m2": 2.34, "asymmetry": 0.19}}}, "structure": {"cell": {"a": 5.402, "b": 10.522, "c": 4.079}, "sites": [["Mn", "4g", 0.1691, 0.142, 0], ["Pd", "2b", 0, 0, 0.5], ["Pd", "4g", 0.1783, 0.3982, 0], ["Pd", "4h", 0.0757, 0.7338, 0.5], ["Si", "2d", 0, 0.5, 0.5]], "relaxed_in": "r²SCAN", "starting_structure": "a calculated one from the Alexandria database"}, "ground_state": {"method": "r²SCAN", "program": "our DFT code", "energy_above_hull_meV_per_atom": 12, "magnetic_order": "antiferromagnetic"}, "notes_on_the_results": {"notes": ["By Löwdin's projections, Mn's d orbitals hold 5.43 electrons, and dxy + dx²−y² − (dxz + dyz)/2 − dz² is +0.01, with z along the axis of Vzz. These counts move charge from anions to cations, so they compare only between sites with like neighbours, and to about 0.03 electron. A positive imbalance makes Vzz more positive, but uneven p orbitals, which aren't counted, often outweigh it.", "The gradient at Pd1, Pd2 and Pd3 is what is left of large parts that cancel. In our repeats of gradients over 0.3 × 10²¹ V/m² that passed our other checks, our DFT code's and VASP's sizes differed by over a quarter at 3 of 36 sites of Pd and 12 of 55 of Pt.", "At Pd1, Pd2, Pd3 and Si, a coarser mesh of k-points may change the gradient by up to a quarter, or by 0.04 × 10²¹ V/m² where it is small.", "Where the asymmetry is near 1, Vzz's sign and axis say little."]}, "run_times": {"this_property": ["Our DFT code, r²SCAN single point with electric field gradients, 2 runs (16 atoms, spin-polarised): 86 s (378 k-points) and 6.0 min (768 k-points) on 16 vCPUs.", "Our DFT code, r²SCAN single point (16 atoms, 378 k-points, spin-polarised): 1.8 min on 16 vCPUs (AMD EPYC).", "Together these used 2.5 vCPU-hours."]}}